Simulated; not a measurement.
{"formula": "Ca4Bi2S", "space_group": "I4/mmm", "property": "lattice thermal conductivity", "of": {"temperature_K": 300}, "method": {"name": "harmonic phonons by finite displacements in r²SCAN+rVV10", "program": "Our DFT code for the forces and phonopy 4.13 for the interpolation, with our own scripts for the force constants and sums", "known_error": "In our tests of r²SCAN, 11 of 136 crystals with a measured structure had an imaginary mode, and in 7 crystals whose lowest mode was at 20i to 73i cm⁻¹, VASP's lay within 9 cm⁻¹ of it."}, "notes": ["Wavevectors q are in the reciprocal axes of the conventional cell.", "The vibrations are calculated without spin–orbit coupling, which can shift them with such heavy atoms.", "The remaining notes are on the crystal's structure and ground state.", "Without spin–orbit coupling, the gap in r²SCAN+rVV10 of a compound of Pb, Bi or Po can be far wider than the real one, as it is in PbTe and Bi₂Te₃.", "With spin–orbit coupling a gap in r²SCAN+rVV10 is usually too narrow, so it needn't be nearer the real one than the gap without."], "caution": "Some of these results are doubtful; see the notes after them.", "structure": {"cell": {"a": 5.158, "c": 16.566}, "sites": [["Ca", "4c", 0, 0.5, 0], ["Ca", "4e", 0, 0, 0.1738], ["Bi", "4e", 0, 0, 0.3641], ["S", "2a", 0, 0, 0]], "relaxed_in": "r²SCAN+rVV10", "starting_structure": "a calculated one from the Alexandria database"}, "values": {"conductivity_W_per_m_K": null}, "ground_state": {"method": "r²SCAN+rVV10", "program": "our DFT code", "energy_above_hull_meV_per_atom": 64, "magnetic_order": "none"}, "notes_on_the_results": {"notes": ["No conductivity was calculated, since the Boltzmann equation needs every phonon to be real.", "There are imaginary modes at 1 of the 4 wavevectors that were calculated. The lowest calculated mode is 43i cm⁻¹ at q = (1/2, 1/2, 0). It has 86% of its kinetic energy on Ca and 14% on Bi, and moves the atoms mostly perpendicular to c. Ca moves furthest. So the crystal would distort at 0 K, unless zero-point motion prevents it. Heat can make such a structure stable, which harmonic phonons can't show."]}, "run_times": {"this_property": ["Our DFT code, r²SCAN+rVV10 single point (7 atoms, 144 k-points): 12 s on 4 vCPUs (AMD EPYC).", "Our DFT code, r²SCAN+rVV10 single point, 24 runs: from 9 s (7 atoms, 144 k-points) to 23 s (14 atoms, 72 k-points) on 16 vCPUs (AMD EPYC), summing to 6.6 min.", "Our DFT code, r²SCAN DFPT permittivity and Born charges with their ground state (7 atoms, 100 k-points, 8×8×8 k-mesh for the density and further k-points of its own for the field's response): 58 s on 16 vCPUs (AMD EPYC).", "phonopy, phonon spectrum and thermal properties from given force constants (7 atoms): 2 s on 4 vCPUs (AMD EPYC).", "phonopy, phonon density of states from given force constants (7 atoms): 2 s on 4 vCPUs (AMD EPYC).", "Together these used 2.0 vCPU-hours."]}}